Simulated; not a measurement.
{"material": "K(110) on ZrC(001) (rock salt structure)", "family": "metal films on conducting carbides and nitrides", "design": {"metal": "K(110)", "substrate": "ZrC(001)"}, "interface": "K(110) on ZrC(001) (rock salt structure)", "metal_structure": "bcc", "model": "A clean film on a clean face, at 0 K. It is strained to a common cell with at least six of its atoms to a layer, and never to a smaller one or a multiple of that, even where the two lattices match, so it usually meets the face at many different sites. The work of adhesion is the work to part them, or twice the metal's surface energy if that is less. The contact angle follows from it by the Young–Dupré equation.", "method": "r²SCAN+rVV10 with PAW at 450 eV, in the DFT code. The learned potential PET-MAD searched for the face's reconstruction and the film's placing, and DFT relaxed the lowest that it found, with the ceramic's lower half held and the film's outer layers rigid. There is no dipole correction. Each material's crystal and surface energy, and an insulator's band edges, were calculated once beforehand, and aren't among this design's timed runs.", "check_against_measurements": {"summary": "The work of adhesion was compared with published wetting, mostly read at second hand (Samsonov 1980, Xiao 1996, Nicholas 1998, Frage 2002, and others). Nearly all is of liquid drops, whose works were divided by 0.78, the median ratio of the liquids' measured tensions to the calculated surface energies. Only six pairs on these crystals were scored, too few for a verdict. Changes between Ag, Cu, Co and Ni on TiN were 0.89 J/m² off, against 1.68 for predicting none. The one change of substrate was 2.7 J/m² off, against a single doubtful angle for Co on ZrN, so the least change is supported only for a change of metal. On TiN and TiC, Ag, Cu, Co and Sn came out 0.5 to 1.2 J/m² too high. Pairs that reacted in the laboratory or were disputed were left out, though some are allowed here, such as Co on TiC. The angle was not scored, and the height is unchecked. Those six are all on the rock salt structure. Two that were found later, Cu on Mo₂C and Ag on Ti₂SnC, were missed by 0.1 and 0.2 J/m². The second was calculated to wet fully, so its value is just twice silver's surface energy. The other structures are unchecked, as are films of Sb, Bi and compounds.", "properties": {"work of adhesion": {"bar": "missed, with an error in a change of 1.30 J/m² where at most 0.45 was allowed, on 4 independent changes where 8 were needed", "least_change_taken_as_resolved": "1.5 J/m²"}}}, "caution": "Some of these results are doubtful; see the notes after them.", "work_of_adhesion_J_per_m2": 0.26, "work_to_part_J_per_m2": 0.64, "work_to_part_before_sides_relax_J_per_m2": 0.72, "work_to_part_by_PET_MAD_J_per_m2": 0.55, "given_back_as_sides_relax_J_per_m2": {"film": 0.03, "ceramic": 0.04}, "contact_angle_degrees": 0, "metal_surface_energy_J_per_m2": 0.13, "ceramic_surface_energy_mean_of_both_faces_J_per_m2": 2.0, "first_layer_above_highest_ceramic_atom_angstrom": 2.95, "first_layer_to_nearest_ceramic_atom": {"K–Zr": {"least_angstrom": 3.49, "mean_angstrom": 3.58, "film_atoms": 6, "film_atoms_near_the_least": 6, "near_means_within_angstrom": 0.35}, "K–C": {"least_angstrom": 3.01, "mean_angstrom": 3.07, "film_atoms": 6, "film_atoms_near_the_least": 6, "near_means_within_angstrom": 0.35}}, "in_the_top_angstrom_of_a_cell_of_the_bare_face": "1 C and 1 Zr", "area_angstrom2": 121.6, "film_principal_strains": [0.0402, -0.0193], "angle_as_laid_between_film_shortest_in_plane_bond_and_face_shortest_repeat_degrees": 14.0, "k_mesh": [3, 2, 1], "structure_relaxed_by_PET_MAD": {"cell_angstrom": [[3.326, 9.977, 0.0], [-9.977, 6.651, 0.0], [0.0, 0.0, 32.352]], "elements": ["Zr", "Zr", "Zr", "Zr", "Zr", "Zr", "Zr", "Zr", "Zr", "Zr", "Zr", "C", "C", "C", "C", "C", "C", "C", "C", "C", "C", "C", "Zr", "Zr", "Zr", "Zr", "Zr", "Zr", "Zr", "Zr", "Zr", "Zr", "Zr", "C", "C", "C", "C", "C", "C", "C", "C", "C", "C", "C", "Zr", "Zr", "Zr", "Zr", "Zr", "Zr", "Zr", "Zr", "Zr", "Zr", "Zr", "C", "C", "C", "C", "C", "C", "C", "C", "C", "C", "C", "Zr", "Zr", "Zr", "Zr", "Zr", "Zr", "Zr", "Zr", "Zr", "Zr", "Zr", "C", "C", "C", "C", "C", "C", "C", "C", "C", "C", "C", "K", "K", "K", "K", "K", "K", "K", "K", "K", "K", "K", "K", "K", "K", "K", "K", "K", "K", "K", "K", "K", "K", "K", "K"], "positions_angstrom": [[-4.988, 8.314, 5.564], [-4.988, 11.639, 5.564], [-4.988, 14.965, 5.564], [-1.663, 4.988, 5.564], [-1.663, 8.314, 5.564], [-1.663, 11.639, 5.564], [-4.988, 4.988, 5.564], [-8.314, 8.314, 5.564], [1.663, 4.988, 5.564], [1.663, 8.314, 5.564], [-1.663, 1.663, 5.564], [-6.651, 6.65, 5.5], [-6.651, 9.976, 5.5], [-6.651, 13.301, 5.5], [-3.325, 3.324, 5.5], [-3.325, 6.65, 5.5], [-3.325, 9.976, 5.5], [-3.325, 13.301, 5.5], [-6.651, 16.627, 5.5], [0.0, 3.324, 5.5], [0.0, 6.65, 5.5], [0.0, 9.976, 5.5], [-6.651, 6.651, 7.834], [-6.651, 9.977, 7.834], [-6.651, 13.302, 7.834], [-3.326, 3.326, 7.834], [-3.326, 6.651, 7.834], [-3.326, 9.977, 7.834], [-3.326, 13.302, 7.834], [0.0, 0.0, 7.834], [0.0, 3.326, 7.834], [0.0, 6.651, 7.834], [0.0, 9.977, 7.834], [-4.988, 8.314, 7.834], [-4.988, 11.639, 7.834], [-4.988, 14.965, 7.834], [-1.663, 4.988, 7.834], [-1.663, 8.314, 7.834], [-1.663, 11.639, 7.834], [-4.988, 4.988, 7.834], [-8.314, 8.314, 7.834], [1.663, 4.988, 7.834], [1.663, 8.314, 7.834], [-1.663, 1.663, 7.834], [-4.987, 8.314, 10.153], [-4.982, 11.638, 10.15], [-4.989, 14.966, 10.157], [-1.662, 4.991, 10.153], [-1.657, 8.31, 10.154], [-1.659, 11.638, 10.158], [-4.992, 4.99, 10.151], [-8.316, 8.318, 10.154], [1.665, 4.986, 10.151], [1.665, 8.314, 10.157], [-1.662, 1.663, 10.158], [-6.654, 6.65, 10.2], [-6.647, 9.974, 10.196], [-6.647, 13.298, 10.198], [-3.327, 3.324, 10.198], [-3.327, 6.648, 10.196], [-3.32, 9.971, 10.2], [-3.324, 13.299, 10.201], [-0.002, -0.0, 10.206], [-0.004, 3.322, 10.2], [0.005, 6.648, 10.201], [0.004, 9.971, 10.207], [-6.659, 6.66, 12.416], [-6.643, 9.978, 12.414], [-6.641, 13.283, 12.411], [-3.331, 3.339, 12.413], [-3.328, 6.643, 12.416], [-3.313, 9.961, 12.416], [-3.323, 13.299, 12.423], [-6.648, 16.635, 12.428], [-0.008, 3.337, 12.427], [0.014, 6.635, 12.428], [0.002, 9.964, 12.431], [-4.988, 8.315, 12.547], [-4.98, 11.634, 12.566], [-4.992, 14.967, 12.561], [-1.667, 4.995, 12.538], [-1.661, 8.304, 12.57], [-1.657, 11.64, 12.561], [-4.997, 4.993, 12.566], [-8.316, 8.324, 12.564], [1.668, 4.982, 12.534], [1.671, 8.311, 12.585], [-1.668, 1.667, 12.588], [1.666, 2.156, 15.473], [-1.692, 7.734, 15.501], [-4.506, 11.272, 15.515], [2.76, 8.061, 15.494], [0.618, 11.837, 15.506], [-5.501, 5.233, 15.491], [-0.264, 0.72, 19.407], [-2.973, 4.644, 19.312], [-5.68, 8.426, 19.233], [1.388, 5.611, 19.051], [-1.405, 9.808, 19.391], [-4.216, 13.592, 19.381], [0.529, 3.249, 23.103], [-2.243, 7.129, 23.103], [-5.014, 11.008, 23.103], [2.191, 8.237, 23.103], [-0.58, 12.117, 23.103], [-6.677, 6.02, 23.103], [-0.303, 0.755, 26.852], [-3.074, 4.634, 26.852], [-5.845, 8.514, 26.852], [1.36, 5.743, 26.852], [-1.411, 9.623, 26.852], [-4.182, 13.503, 26.852]]}, "structure_relaxed_by_DFT": {"cell_angstrom": [[3.326, 9.977, 0.0], [-9.977, 6.651, 0.0], [0.0, 0.0, 32.352]], "elements": ["Zr", "Zr", "Zr", "Zr", "Zr", "Zr", "Zr", "Zr", "Zr", "Zr", "Zr", "C", "C", "C", "C", "C", "C", "C", "C", "C", "C", "C", "Zr", "Zr", "Zr", "Zr", "Zr", "Zr", "Zr", "Zr", "Zr", "Zr", "Zr", "C", "C", "C", "C", "C", "C", "C", "C", "C", "C", "C", "Zr", "Zr", "Zr", "Zr", "Zr", "Zr", "Zr", "Zr", "Zr", "Zr", "Zr", "C", "C", "C", "C", "C", "C", "C", "C", "C", "C", "C", "Zr", "Zr", "Zr", "Zr", "Zr", "Zr", "Zr", "Zr", "Zr", "Zr", "Zr", "C", "C", "C", "C", "C", "C", "C", "C", "C", "C", "C", "K", "K", "K", "K", "K", "K", "K", "K", "K", "K", "K", "K", "K", "K", "K", "K", "K", "K", "K", "K", "K", "K", "K", "K"], "positions_angstrom": [[-4.988, 8.314, 5.564], [-4.988, 11.639, 5.564], [-4.988, 14.965, 5.564], [-1.663, 4.988, 5.564], [-1.663, 8.314, 5.564], [-1.663, 11.639, 5.564], [-4.988, 4.988, 5.564], [-8.314, 8.314, 5.564], [1.663, 4.988, 5.564], [1.663, 8.314, 5.564], [-1.663, 1.663, 5.564], [-6.651, 6.65, 5.5], [-6.651, 9.976, 5.5], [-6.651, 13.301, 5.5], [-3.325, 3.324, 5.5], [-3.325, 6.65, 5.5], [-3.325, 9.976, 5.5], [-3.325, 13.301, 5.5], [-6.651, 16.627, 5.5], [0.0, 3.324, 5.5], [0.0, 6.65, 5.5], [0.0, 9.976, 5.5], [-6.651, 6.651, 7.834], [-6.651, 9.977, 7.834], [-6.651, 13.302, 7.834], [-3.326, 3.326, 7.834], [-3.326, 6.651, 7.834], [-3.326, 9.977, 7.834], [-3.326, 13.302, 7.834], [0.0, 0.0, 7.834], [0.0, 3.326, 7.834], [0.0, 6.651, 7.834], [0.0, 9.977, 7.834], [-4.988, 8.314, 7.834], [-4.988, 11.639, 7.834], [-4.988, 14.965, 7.834], [-1.663, 4.988, 7.834], [-1.663, 8.314, 7.834], [-1.663, 11.639, 7.834], [-4.988, 4.988, 7.834], [-8.314, 8.314, 7.834], [1.663, 4.988, 7.834], [1.663, 8.314, 7.834], [-1.663, 1.663, 7.834], [-4.988, 8.314, 10.149], [-4.984, 11.638, 10.149], [-4.989, 14.966, 10.153], [-1.664, 4.99, 10.151], [-1.658, 8.311, 10.152], [-1.662, 11.638, 10.154], [-4.993, 4.989, 10.149], [-8.318, 8.316, 10.152], [1.663, 4.987, 10.151], [1.663, 8.315, 10.154], [-1.664, 1.662, 10.154], [-6.656, 6.652, 10.2], [-6.65, 9.976, 10.196], [-6.647, 13.3, 10.198], [-3.33, 3.326, 10.198], [-3.328, 6.65, 10.196], [-3.321, 9.974, 10.2], [-3.326, 13.301, 10.204], [-0.002, 0.003, 10.208], [-0.003, 3.323, 10.201], [0.003, 6.652, 10.2], [0.002, 9.972, 10.208], [-6.661, 6.661, 12.417], [-6.646, 9.979, 12.415], [-6.643, 13.288, 12.411], [-3.334, 3.338, 12.411], [-3.332, 6.647, 12.415], [-3.316, 9.965, 12.418], [-3.326, 13.3, 12.43], [-6.652, 16.635, 12.434], [-0.01, 3.336, 12.425], [0.009, 6.64, 12.425], [0.0, 9.967, 12.436], [-4.988, 8.315, 12.541], [-4.98, 11.632, 12.572], [-4.994, 14.966, 12.565], [-1.666, 4.997, 12.536], [-1.662, 8.302, 12.574], [-1.657, 11.639, 12.562], [-4.998, 4.995, 12.572], [-8.316, 8.326, 12.574], [1.666, 4.981, 12.535], [1.674, 8.306, 12.582], [-1.674, 1.671, 12.585], [1.642, 2.254, 15.528], [-1.699, 7.655, 15.537], [-4.533, 11.252, 15.545], [2.727, 8.077, 15.537], [0.584, 11.89, 15.54], [-5.531, 5.311, 15.535], [-0.238, 0.702, 19.447], [-2.972, 4.629, 19.396], [-5.674, 8.446, 19.324], [1.399, 5.63, 19.199], [-1.342, 9.76, 19.41], [-4.174, 13.576, 19.419], [0.53, 3.252, 23.092], [-2.241, 7.132, 23.092], [-5.012, 11.012, 23.092], [2.193, 8.241, 23.092], [-0.578, 12.12, 23.092], [-6.675, 6.024, 23.092], [-0.301, 0.758, 26.84], [-3.072, 4.638, 26.84], [-5.843, 8.518, 26.84], [1.362, 5.746, 26.84], [-1.409, 9.626, 26.84], [-4.181, 13.506, 26.84]]}, "work_of_adhesion_is_capped": "The calculated work to part is larger than the metal's own work of cohesion, so the work of adhesion is the latter. The work to part is the interface's, and a margin of under about 0.1 J/m² doesn't settle which would break first.", "notes_on_the_results": {"warnings": ["The first layer's atoms have moved sideways against one another by 0.6 Å in rms, so that layer has turned or rearranged under the rest of the film, and the results are for that structure. In PET-MAD this placing takes 0.55 J/m² to part, against a median of 0.54 for all 16."]}, "run_times": ["search of a film's placings with PET-MAD (112 atoms): 74 s on 16 vCPUs (AMD EPYC).", "r²SCAN+rVV10 relaxation of a slab, 5 runs (24 to 112 atoms): 27 to 237 s each on 16 vCPUs (AMD EPYC, Intel Xeon)."]}